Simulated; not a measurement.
{"film": "amorphous In–Ga oxide (In:Ga = 1:5)", "defect": "one added H", "method": "Plane-wave PAW DFT in VASP 6.6.1, with the potentials In_d, Ga_d_GW, Zn, O and H, at 450 eV, in a periodic amorphous cell of about 72 metal atoms, made self-consistent at the one k-point (¼, ¼, ¼). Each run begins with a rough one in PBEsol, which in a charged cell gives a BRMIX warning, as it starts from neutral atoms. Every run is a single point at a structure that r²SCAN relaxed in our DFT code, in a cell that a learned potential had quenched. A defect's structure is a minimum from a search about one site. It needn't be the lowest there, nor its charge the stable one. The cell has one defect for about 100 O, and a uniform background cancels any charge. Its O are matched to the perfect film's by the least movement, which also names any vacant site, and a distance from the defect is from the nearest of that site and its H. r²SCAN and LAK are meta-GGAs, and HSE06 is a screened hybrid. A shift is a core electron's binding energy, as XPS sees it, less its element's mean in the perfect cell. An initial-state shift has no hole, and is that of the depth of r²SCAN's 1s level, for the metals too. A shift with the hole comes from the cost in total energy of taking an electron from one atom's O 1s, In 3d, Ga 2p or Zn 2p shell and out of the cell, while the valence electrons relax, without spin, and the atoms and the other core electrons are held. That cost less the 1s level's depth is set against its mean over eight O, or two atoms of that metal, drawn at random from the perfect cell, and the difference is added to the initial-state shift. A defect's cell is aligned with the perfect one on the levels of the half of the atoms that lie furthest from the defect. The atoms described are any hydroxyl's O, the nearest metal to any H on metal and, where electrons are trapped, the nearby metal or pair of metals whose spheres gain most s electrons in r²SCAN. Beside an H, those must also match the metals that hold the electrons in our DFT code. If that leaves no O or no metal, the most changed one is added, which is that within 4 Å whose 1s level the defect moves most, up or down. In, Ga and Zn count as bonded to O within 2.65, 2.35 and 2.5 Å, and to H within 2.45, 2.2 and 2.25, and H to O within 1.3.", "film's_making": "The film is modelled by 8 cubic, periodic and stoichiometric cells of 180 atoms, with no surface and no hydrogen of their own. A learned potential cooled each from a melt, at 10 K/ps from 1,900 to 700 K, at no pressure. r²SCAN relaxed the cells to zero pressure, though a cube keeps a shear stress of about 1 GPa, and aged them: it put a vacancy (neutral, and +2) or a proton at each O, or a hydride beside each metal atom, relaxed, undid that and relaxed again, and kept any form that was over 0.04 eV lower with no O–O or metal–metal bond. A wider search can still find lower ones. A sputtered or ALD film isn't made so, and its structure may differ.", "known_errors": "An initial-state shift can have the wrong sign beside a defect: in our first 450 or so defects, r²SCAN's hole added 0.4 to 1.0 eV at a hydroxyl, and took 0.3 to 1.0 eV from a metal with trapped electrons, 0.2 ± 0.1 from a hydride's metal and 0.1 ± 0.2 from an O beside a vacancy. Beside a charged defect that was alone, with no free carriers, the shifts would be roughly 0.2 eV higher for each positive charge and lower for each negative one, which can be 100% of them, and that isn't added. The few drawn atoms leave the zero of the shifts with a hole unsure by about 0.04 eV, or 8% of a shift of 0.5 eV. In five defects' cells, a cutoff of 600 eV or four k-points moved r²SCAN's shifts by at most 0.01 eV, or 2% of their mean size. Between gases, such shifts were within about 5% of those of PySCF with all electrons, though each metal had only two or three gases. No larger cell was tried, and no second code has repeated a film.", "lab_check": "Against hydroxyls' measured O 1s shifts in eight crystalline hydroxides and oxyhydroxides, r²SCAN's were 14% (0.16 eV) off on average, mostly too small, which passes our bar of 25%. LAK's and HSE06's were 12% off. In amorphous InGaZnO₄, ZnGa₂O₄ and ZnAl₂O₄, seven separations of O 1s from a metal's line, less the same in that metal's own oxide, were 92% (0.23 eV) off in r²SCAN, which misses that bar, though the sources themselves scatter by 0.1 to 0.3 eV. The shifts of metal–metal bonds in GaSe and InSe had the right sign and were 33% too small, but are too few for a test. No shift at a vacancy or a hydride was checked.", "series": "XPS shifts: added H atoms in amorphous In–Ga oxide (In:Ga = 1:5)", "cell": {"name": "cell 8, site 111", "atoms_with_no_defect": "In12 Ga60 O108", "side_Å": 12.98, "film's_density_g/cm³": 5.5}, "charge": "−1", "hydrogen_is": "a hydroxyl", "atoms_within_4_Å_of_the_defect_or_described_below,_by_their_numbers_in_this_cell,_xyz_in_Å": "H 180: 0.00 0.00 0.00; O 132: -0.18 -0.97 0.09; O 156: 0.55 1.47 0.60; Ga 24: 0.15 -1.15 1.89; O 84: -1.27 0.57 -1.87; In 1: -1.95 -1.33 -0.99; O 111: 1.90 -0.64 1.86; Ga 65: 0.49 0.01 -2.73; Ga 45: 2.36 1.08 1.10; O 76: -2.75 0.18 0.64; O 114: -0.67 0.24 2.83; O 102: 1.38 1.58 -2.10; O 81: 1.66 -1.36 -2.15; Ga 67: -0.08 1.97 2.33; Ga 35: 0.88 2.83 -0.80; In 6: -2.47 2.37 -0.16; Ga 21: -2.47 0.26 2.46; O 171: -0.86 -2.33 -2.51; O 83: -0.87 3.32 -1.12; O 75: -0.47 -2.81 2.26; O 124: -1.79 2.60 1.82; O 174: 2.56 2.88 0.33; Ga 70: 1.00 -3.14 -2.21; Ga 48: -0.75 -0.93 -4.61", "about_this_form": ["Its H is bonded as at charge +1, and metals nearby trap the two further electrons. Except in Ga-rich films with no In, such forms nearly always lie over their site's form at +1 in HSE06, even with the Fermi level at the conduction edge.", "The film doesn't go back once this defect is undone, so its changes include a lasting rearrangement."], "atoms": [{"line": "O 1s of atom 132", "is": "a hydroxyl's O", "neighbours_(and_how_many_O_each_metal_has)": "Ga at 1.84 Å (4 O), In at 2.10 Å (6 O); H at 0.987 Å", "from_the_defect_Å": 0.99, "in_the_perfect_film": "Ga at 1.81 Å (4 O), Ga at 1.85 Å (4 O), In at 2.08 Å (6 O)", "moved_from_there_Å": 0.27, "initial-state_shift_in_r²SCAN_eV": -0.13, "of_which_the_change_from_the_perfect_film_eV": 0.27, "shift_with_the_hole_eV": {"r²SCAN": 0.53, "LAK": 0.63, "HSE06": 0.53}}, {"line": "Ga 2p of atom 65", "is": "a metal with a share of the trapped electrons", "neighbours": "O at 1.89, 1.91 and 2.03 Å; nearest metal Ga at 2.44 Å", "from_the_defect_Å": 2.77, "in_the_perfect_film": "O at 1.84, 1.85, 1.88 and 1.88 Å; nearest metal In at 2.97 Å", "moved_from_there_Å": 1.13, "s_electrons_gained_in_r²SCAN": 0.11, "initial-state_shift_in_r²SCAN_eV": -0.02, "of_which_the_change_from_the_perfect_film_eV": -0.17, "shift_with_the_hole_eV": {"r²SCAN": -0.45, "LAK": -0.46, "HSE06": -0.48}}, {"line": "Ga 2p of atom 48", "is": "a metal with a share of the trapped electrons", "neighbours": "O at 1.89, 1.91 and 1.92 Å; nearest metal Ga at 2.44 Å", "from_the_defect_Å": 4.76, "in_the_perfect_film": "O at 1.79, 1.82, 1.85 and 1.87 Å; nearest metal Ga at 2.93 Å", "moved_from_there_Å": 0.37, "s_electrons_gained_in_r²SCAN": 0.09, "initial-state_shift_in_r²SCAN_eV": -0.38, "of_which_the_change_from_the_perfect_film_eV": -0.41, "shift_with_the_hole_eV": {"r²SCAN": -0.8, "LAK": -0.82, "HSE06": -0.86}}], "other_atoms_within_4_Å": {"columns": "the atom (and its neighbours), its distance from the defect in Å, its initial-state shift in r²SCAN, and the change in that from the perfect film, in eV", "rows": ["O 156 (Ga3) 1.68 -0.12 0.30", "Ga 24 (4 O) 2.22 -0.09 0.14", "O 84 (InGa2, was In2Ga) 2.33 -0.27 0.32", "In 1 (6 O) 2.56 -0.81 -0.24", "O 111 (Ga3) 2.74 -0.08 0.05", "Ga 45 (5 O) 2.82 0.45 0.14", "O 76 (In3Ga, was In2Ga) 2.82 -0.02 0.42", "O 114 (Ga3) 2.92 0.44 0.11", "O 102 (Ga3) 2.97 -0.10 -0.63", "O 81 (Ga3) 3.04 -0.59 -0.48", "Ga 67 (5 O) 3.06 0.21 0.21", "Ga 35 (5 O) 3.07 -0.40 -0.20", "In 6 (5 O) 3.42 0.20 0.60", "Ga 21 (4 O) 3.50 0.07 0.30", "O 171 (InGa2) 3.53 -1.13 -1.12", "O 83 (InGa2, was InGa3) 3.62 -0.64 0.03", "O 75 (InGa2) 3.64 0.02 0.05", "O 124 (InGa2) 3.64 -0.27 0.16", "O 174 (Ga4) 3.86 -0.06 -0.03", "Ga 70 (5 O, was 4 O) 3.97 -0.73 -0.71"]}, "initial-state_shifts_in_r²SCAN_of_the_cell's_107_O_other_than_a_hydroxyl's": {"mean_change_from_the_perfect_film_of_the_12_within_4_Å_eV": -0.07, "greatest_eV": {"here": 0.98, "at_the_same_sites_in_the_perfect_film": 0.89}, "number_over_+0.8_eV": {"here": 1, "at_the_same_sites_in_the_perfect_film": 1}}, "rough_addition_to_the_shifts_beside_the_defect_if_it_were_alone,_with_no_background_or_free_carriers,_as_a_point_charge_in_the_film's_calculated_static_permittivity_eV": -0.22, "mean_seconds_for_one_hole_on_16_vCPUs,_with_the_last_two_starting_from_r²SCAN's_orbitals": {"the start in PBEsol": 206, "r²SCAN": 329, "LAK": 396, "HSE06": 2830}, "run_times": ["r²SCAN ground state, with core levels and field gradients, in VASP, 2 runs (180 to 181 atoms): 706 to 735 s each on 16 vCPUs (AMD EPYC, Intel Xeon).", "single points with a core hole in r²SCAN, then LAK, then HSE06, in VASP, 3 runs (181 atoms): 2,904 to 4,342 s each on 16 vCPUs (AMD EPYC, Intel Xeon).", "LAK ground state, with core levels and field gradients, in VASP (181 atoms): 926 s on 16 vCPUs (AMD EPYC).", "HSE06 ground state, with core levels and field gradients, in VASP (181 atoms): 5,152 s on 16 vCPUs (AMD EPYC)."]}